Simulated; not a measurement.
{"formula": "La2H4Se", "space_group": "R-3m", "property": "effective masses", "method": {"name": "r²SCAN without spin–orbit coupling or phonons, as the bare bands' conductivity masses, averaged over each edge's carriers at 300 K", "program": "The DFT code and BoltzTraP2 26.3.1", "known_error": "In our tests against HSE06 with spin–orbit coupling, r²SCAN's mean masses were 8% off for the electrons of 12 semiconductors and 13% off for the holes of nine, which were mostly too light."}, "notes": ["A carrier's mass is the harmonic mean over directions.", "The distance to the next band is the least at one k-point, among the states within 0.1 eV of the edge.", "Coordinates of k are in the reciprocal axes of the conventional cell.", "The remaining notes are on the crystal's structure and ground state.", "The gap in r²SCAN is typically 20 to 30% too narrow, by our tests."], "caution": "Some of these results are doubtful; see the notes after them.", "structure": {"cell": {"a": 4.054, "c": 22.741}, "sites": [["La", "6c", 0, 0, 0.2431], ["H", "6c", 0, 0, 0.1361], ["H", "6c", 0, 0, 0.4328], ["Se", "3a", 0, 0, 0]], "relaxed_in": "r²SCAN", "starting_structure": "a calculated one, made by putting other elements into a structure from the Materials Project or the Crystallography Open Database and relaxing it with the learned potential PET-OMat"}, "values": {"electron_mass_mₑ": 1.1, "electron_masses_by_direction_mₑ": {"in the ab plane": 2.0, "along c": 0.58}, "electron_density_of_states_mass_mₑ": 3.6, "effective_density_of_conduction_states_at_300_K_per_cm3": 1.7e+20, "conduction_bottom_at": "Γ", "distance_to_the_next_conduction_band_eV": 0.23, "hole_mass_mₑ": 0.56, "hole_masses_by_direction_mₑ": {"in the ab plane": 0.38, "along c": 10}, "hole_density_of_states_mass_mₑ": 0.87, "effective_density_of_valence_states_at_300_K_per_cm3": 2e+19, "valence_top_at": "Γ", "distance_to_the_next_valence_band_eV": 0.79}, "ground_state": {"method": "r²SCAN", "program": "dft", "energy_above_hull_meV_per_atom": 0, "magnetic_order": "none"}, "notes_on_the_results": {"notes": ["HSE06 puts the conduction bottom near k = (0.1, 0.1, 0), so the electrons' masses may differ from these."]}, "run_times": {"this_property": ["r²SCAN single point with band energies, 4 runs (7 atoms, 100 k-points): from 5 s (bands at 58 k-points) to 23 s (bands at 286 k-points) on 4 vCPUs, summing to 45 s.", "r²SCAN single point with band energies, 2 runs (7 atoms, 100 k-points, bands at 320 k-points): 6 to 8 s each on 16 vCPUs.", "BoltzTraP2, band interpolation and Boltzmann transport (7 atoms, 4 bands, 615 irreducible k-points): 45 s on 4 vCPUs (AMD EPYC).", "Together these used 9.7 vCPU-minutes."]}}